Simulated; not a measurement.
{"formula": "KNaPo", "space_group": "Pnma", "property": "orbital make-up of the electronic states", "method": {"name": "r²SCAN+rVV10, with Löwdin's projections of the states", "program": "our DFT code", "known_error": "In our tests on 61 crystals, our DFT code and VASP agreed within 0.05 eV on a centre and 1 point on a share nine times in ten, but another choice of orbitals often changes a share by 10 to 60% of itself, and typically moves a centre by 0.1 eV, or by 0.3 for an early metal's d and 0.7 for a metal's p."}, "notes": ["Our DFT code projects the states on free atoms' orbitals, made orthogonal by Löwdin's method, and our own script averages over energy, so counts and shares are approximate.", "A shell's centre is the mean energy of the middle 80% of its filled states, over all its element's atoms, and its marks are the means around their 10% and 90% points. Its count includes its share of the bonds, so a formally empty shell has one too.", "Energies are from the valence-band top, and states are counted down to −17 eV. A shell may have gaps between its marks, so its centre is a mean and needn't be a level. Weight in a distant band can pull a mark far out, and the centre too.", "The shares of the highest filled and the lowest empty state are means over any states that are degenerate with them. Those within 0.3 eV can differ, since a flatter band nearby can outweigh that state.", "These states are calculated without spin–orbit coupling, which would split Po 6p.", "The remaining notes are on the crystal's structure and ground state.", "Nearly all the compounds of Po from which the hull is built are copies of like elements' compounds, so a missing competing phase is likelier than usual.", "Without spin–orbit coupling, the gap in r²SCAN+rVV10 of a compound of Pb, Bi or Po can be far wider than the real one, as it is in PbTe and Bi₂Te₃.", "With spin–orbit coupling a gap in r²SCAN+rVV10 is usually too narrow, so it needn't be nearer the real one than the gap without."], "caution": "Some of these results are doubtful; see the notes after them.", "values": {"filled_shells": {"K 3p": {"electrons_per_atom": 6.0, "centre_eV": -13.92, "lower_mark_eV": -14.0, "upper_mark_eV": -13.9}, "Po 6p": {"electrons_per_atom": 5.3, "centre_eV": -0.82, "lower_mark_eV": -1.6, "upper_mark_eV": -0.3}}, "shares_within_0.3_eV_of_the_valence_band_top_percent": {"Po 6p": 97, "the rest": 3}, "shares_within_0.3_eV_of_the_conduction_band_bottom_percent": {"Po 6p": 7, "the rest": 93}, "shares_of_the_highest_filled_state_percent": {"Po 6p": 98, "the rest": 2}, "shares_of_the_lowest_empty_state_percent": {"the rest": 100}}, "structure": {"cell": {"a": 8.675, "b": 5.227, "c": 9.408}, "sites": [["K", "4c", 0.0115, 0.25, 0.1895], ["Na", "4c", 0.1475, 0.25, 0.5742], ["Po", "4c", 0.2759, 0.25, 0.8949]], "relaxed_in": "r²SCAN+rVV10", "starting_structure": "a guess, made by putting other elements into another crystal's structure, with its cell estimated from like compounds, by learned potentials and a fit to DFT's volumes"}, "ground_state": {"method": "r²SCAN+rVV10", "program": "our DFT code", "energy_above_hull_meV_per_atom": 0, "magnetic_order": "none"}, "notes_on_the_results": {"notes": ["The highest energy at which K 3p holds most of the states is −13.83 eV, and the next band begins 2.35 eV above that.", "The rest of the states lies in shells that aren't named, such as most elements' outer s, or in no orbital, as between the atoms. At the conduction-band bottom it is so large that the named shells are a poor description. Most metals' empty p shells aren't projected on, so their neighbours' counts and shares take in part of that weight."]}, "run_times": {"this_property": ["Our DFT code, r²SCAN+rVV10 single point with density of states (12 atoms, 45 k-points, 462-point k-mesh for the density of states): 38 s on 16 vCPUs (Intel Xeon)."]}}